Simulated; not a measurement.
{"formula": "ZnSnP2", "space_group": "I-42d", "property": "the phonon spectrum, its stability, and the vibrational entropy and zero-point energy", "method": {"name": "harmonic phonons, starting from the crystal as relaxed in r²SCAN", "program": "dft", "settings": {"functional": "r2SCAN"}, "run_in": "r²SCAN", "as_run": ["Harmonic phonons with r²SCAN, by frozen waves at 4 distinct wavevectors, interpolated by phonopy from a superlattice that is at least 11 Å across. The LO–TO splitting is from Born charges and ε∞ found by perturbation theory with r²SCAN."], "by_quantity": ["standard entropy: r²SCAN, harmonic, at 298 K", "heat capacity: r²SCAN, harmonic, at constant volume, at 298 K", "highest phonon at Γ without LO–TO splitting: r²SCAN, harmonic"], "in_general": "Force constants come from frozen waves, after relaxing the crystal again if the functional is another, and the LO–TO splitting from Born charges. Anharmonicity is left out, so a structure that heat keeps stable can have imaginary modes. Soft modes depend strongly on the cell, and therefore on the functional. Nine in ten simple crystals' entropies lie within 6% of measured ones (76 tests; CRC Handbook; Robie and Hemingway, 1995). The DFT code gives the forces and Born charges. Our own scripts find the force constants and frequencies at the calculated wavevectors. phonopy interpolates between them, and the scripts sum over its modes."}, "notes": ["Harmonic phonons with r²SCAN, by frozen waves at 4 distinct wavevectors, interpolated by phonopy from a superlattice that is at least 11 Å across. The LO–TO splitting is from Born charges and ε∞ found by perturbation theory with r²SCAN.", "Dispersion: every mode's frequency in cm⁻¹ along three lines from Γ, in the reciprocal axes of the conventional cell, up to the wave that doubles the primitive cell. A point with * is interpolated. At ζ = 0 the modes have the field of a long wave along that line."], "values": {"has_no_imaginary_phonon_by_r²SCAN": true, "lowest_optical_phonon_at_Γ_(negative_if_imaginary)_by_r²SCAN_in_cm⁻¹": 86, "highest_phonon_at_Γ_without_the_LO_shift_by_r²SCAN_in_cm⁻¹": 356, "lowest_phonon_among_the_waves_that_double_the_cell_(negative_if_imaginary)_by_r²SCAN_in_cm⁻¹": 65, "most_imaginary_phonon_(negative_or_0_if_there_is_none)_by_r²SCAN_in_cm⁻¹": 0, "top_of_the_phonon_spectrum_by_r²SCAN_in_cm⁻¹": 360, "mean_phonon_frequency_by_r²SCAN_in_cm⁻¹": 220, "ratio_of_the_lowest_phonon_gap's_upper_edge_to_its_lower_(1_if_there_is_no_gap)_by_r²SCAN": 1.47, "zero-point_energy_by_r²SCAN_in_meV_per_atom": 40.9, "vibrational_entropy_at_298_K_by_r²SCAN_in_J/(K·mol_of_atoms)": 29.2, "harmonic_heat_capacity_at_298_K_by_r²SCAN_in_J/(K·mol_of_atoms)": 22.3}, "structure": {"cell": {"a": 5.651, "c": 11.324}, "sites": [["Zn", "4a", 0, 0, 0], ["Sn", "4b", 0, 0, 0.5], ["P", "8d", 0.2283, 0.25, 0.125]], "relaxed_in": "r²SCAN", "starting_structure": "a calculated one from the Materials Project"}, "notes_on_the_results": {"notes": ["Stability: no mode is imaginary at the wavevectors that were calculated, and the interpolation finds none between them, though it can miss a weak instability to a uniform strain.", "At Γ the optical modes are at 86 (×2), 102, 106, 118 (×2), 174 (×2), 202, 302, 305, 310 (×2), 314, 324 (×2), 335 (×2), 337, 353 and 356 cm⁻¹. That is without the field of a longitudinal wave, with which the highest is 360 cm⁻¹. No mode elsewhere is higher.", "On the zone's boundary, where a wave doubles the cell, the lowest mode at each point is 65 cm⁻¹ at q = (1/2, 1/2, 0), 71 cm⁻¹ at q = (1/2, 0, 1/2) and 71 cm⁻¹ at q = (0, 0, 1). The softest has 61% of its kinetic energy on Sn, 20% on P and 18% on Zn. Sn moves furthest. Here q is in the reciprocal axes of the conventional cell.", "Branches, with each element's share of their kinetic energy: 12 from 0 to 202 cm⁻¹ (44% Zn, 43% Sn, 14% P); 12 from 298 to 360 cm⁻¹ (86% P). The gap between them is 96 cm⁻¹ wide, and the frequency of its upper edge is 1.47 times that of its lower edge.", "The mean frequency is 220 cm⁻¹. By element it is 149 for Zn, 139 for Sn and 296 for P. At 298 K the root-mean-square displacement along one axis, averaged over all directions, is 0.100 Å for Zn, 0.087 Å for Sn and 0.087 Å for P.", "The zero-point energy is 40.9 meV per atom, and the vibrational free energy, with it, is −4 meV per atom at 298 K, −124 at 600 K and −341 at 1000 K. At 298 K the entropy is 29.2 and the heat capacity at constant volume 22.3 J/(K·mol of atoms), which is 89% of 3R. These leave out anharmonicity and thermal expansion.", "Along (ζ, 0, 0), ζ = 0: 0 (×3), 86 (×2), 102, 106, 118 (×2), 174, 175, 202, 302, 305, 310, 314, 317, 324, 332, 335, 337, 351, 353, 356; ζ = 1/4*: 42, 51, 67, 89, 95, 96, 102, 116, 117, 171, 172, 192, 300, 307, 310, 314, 316, 319, 330, 331, 349, 350, 355, 357; ζ = 1/2*: 72, 79, 82, 83, 96, 107, 107, 119, 131, 158, 161, 178, 298, 310, 312, 315, 316, 320, 329, 330, 347, 353, 353, 358; ζ = 3/4*: 76, 79, 80, 89 (×2), 91, 93, 101, 142, 143, 181, 190, 304, 311, 317, 319, 320, 324, 327, 331, 342, 349, 349, 351; ζ = 1: 71 (×2), 75 (×2), 88 (×2), 88 (×2), 138 (×2), 198 (×2), 309 (×2), 321 (×2), 325 (×2), 333 (×2), 336 (×2), 349 (×2).", "Along (ζ, ζ, 0), ζ = 0: as above; ζ = 1/8*: 27, 34, 53, 86, 95, 97, 100, 117, 117, 174, 174, 197, 302, 306, 309, 312, 319, 320, 332, 332, 345, 348, 354, 358; ζ = 1/4*: 49, 67, 82, 87, 90, 95, 104, 110, 113, 176, 177, 185, 298, 306, 310, 313, 318, 321, 330, 332, 345, 350, 355, 357; ζ = 3/8*: 63, 70, 75, 81, 82, 87, 94, 115, 135, 173, 183, 184, 299, 306, 310, 314, 322, 323, 328, 331, 344, 345, 351, 356; ζ = 1/2: 65 (×2), 67 (×2), 81 (×2), 108 (×2), 158 (×2), 187 (×2), 304 (×2), 311 (×2), 326 (×2), 329 (×2), 341 (×2), 352 (×2).", "Along (0, 0, ζ), ζ = 0: 0 (×3), 86 (×2), 103, 106, 118 (×2), 174 (×2), 202, 302, 305, 310 (×2), 324 (×2), 335 (×2), 337, 343, 353, 360; ζ = 1/4*: 22 (×2), 37, 86 (×2), 101, 103, 112 (×2), 179 (×2), 198, 304, 307, 310 (×2), 324 (×2), 335 (×2), 338, 342, 352, 359; ζ = 1/2*: 43 (×2), 73, 85 (×2), 97, 98, 102 (×2), 184, 188 (×2), 308, 309 (×2), 312, 325 (×2), 334 (×2), 340, 340, 350, 356; ζ = 3/4*: 60 (×2), 81 (×2), 90, 91, 92 (×2), 109, 164, 195 (×2), 309 (×2), 315, 319, 325 (×2), 334 (×2), 336, 340, 347, 352; ζ = 1: 71 (×2), 75 (×2), 88 (×2), 88 (×2), 138 (×2), 198 (×2), 309 (×2), 321 (×2), 325 (×2), 333 (×2), 336 (×2), 349 (×2)."]}, "run_times": {"this_calculation": ["r²SCAN single point, 9 runs (8 atoms, 128 k-points): 24 to 41 s each on 4 vCPUs, summing to 4.6 min.", "r²SCAN single point, 23 runs (16 atoms, 64 k-points): 11 to 38 s each on 16 vCPUs, summing to 7.5 min.", "r²SCAN DFPT permittivity and Born charges with their ground state, 2 runs (8 atoms): 1.8 min (147 k-points, 256-point k-mesh for the field's response in a reduced basis) and 11 min (600 k-points, 1,152-point non-uniform k-mesh for the field's response in a reduced basis) on 16 vCPUs.", "phonopy, phonon spectrum and thermal properties from given force constants (8 atoms): 2 s on 4 vCPUs (AMD EPYC).", "phonopy, phonon dispersion from given force constants (8 atoms): 1 s on 4 vCPUs (AMD EPYC).", "Together these used 5.8 vCPU-hours."]}}